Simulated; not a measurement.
{"formula": "LiAl2Br8", "space_group": "C2/m", "property": "relaxed structure and formation energy", "method": {"name": "r²SCAN+rVV10", "program": "dft", "known_error": "On crystals of molecules or chains in our tests, it missed measured formation enthalpies by 0.07 eV per atom and volumes by 3% on average. Its competing phases and elements may have used any of our builds. Put on one zero, their energies agreed within 0.13 meV per atom in nine of ten, but about one magnetic run in fifty ended in another state."}, "notes": ["The states at the Fermi level are averaged over about 0.1 eV.", "A label such as Br1 counts that element's sites, in the structure's order.", "The formation energy is relative to bcc Li, fcc Al and solid Br₂.", "Our list of phases has no other structure of this formula, so none was compared.", "Without a U, r²SCAN+rVV10 can turn an insulating oxide or halide with moments into a metal.", "r²SCAN+rVV10 can give a metal moments that are too large, or that the real one lacks, and can choose the wrong order."], "caution": "Some of these results are doubtful; see the notes after them.", "values": {"formation_energy_eV_per_atom": -1.168, "energy_above_hull_meV_per_atom": 70, "cohesive_energy_eV_per_atom": 3.07, "band_gap_eV": 0.0, "states_at_fermi_level_per_eV_per_atom": 0.33, "unenhanced_sommerfeld_coefficient_mJ_per_K2_per_mol_of_atoms": 0.77, "density_g_per_cm3": 3.55, "volume_Å3_per_atom": 29.73, "magnetic_order": "antiferromagnetic", "kind_of_order_is_decided_in_this_method": true, "net_moment_μB_per_formula_unit": 0.0, "dimensions_of_bonding": 1, "is_polar": false, "nearest_neighbours_Å": {"Al–Br": 2.3, "Li–Br": 2.67}, "neighbours": {"Li": "6 Br (4 at 2.67 and 2 at 2.91 Å) [LiBr₆ octahedron, angles 86 to 94°]", "Al": "4 Br (2 at 2.30, 1 at 2.32 and 1 at 2.33 Å) [AlBr₄ tetrahedron, angles 104 to 112°]", "Br1": "1 Al at 2.33 Å and 1 Li at 2.91 Å", "Br2": "1 Al at 2.32 Å", "Br3": "1 Al at 2.30 Å and 1 Li at 2.67 Å"}, "shortest_distances_of_other_pairs_Å": {"Li–Al": 3.33}, "lowest_mixture_of_other_formulas": [{"formula": "LiAlBr4", "space_group": "P2_1/c", "share_of_atoms": 0.545, "formation_energy_eV_per_atom": -1.44, "structure_is_by_analogy": true}, {"formula": "AlBr3", "space_group": "C2/m", "share_of_atoms": 0.364, "formation_energy_eV_per_atom": -1.246, "structure_is_by_analogy": true}, {"formula": "Br2", "share_of_atoms": 0.091}], "energy_above_that_mixture_meV_per_atom": 70}, "structure": {"cell": {"a": 14.246, "b": 7.159, "c": 6.414, "beta": 90.98}, "sites": [["Li", "2a", 0, 0, 0], ["Al", "4i", 0.1609, 0, 0.6301], ["Br", "4i", 0.1672, 0, 0.2672], ["Br", "4i", 0.3155, 0, 0.7489], ["Br", "8j", 0.0811, 0.2533, 0.7568]], "relaxed_in": "r²SCAN+rVV10", "before_relaxation": {"source": "a calculated one from the Alexandria database", "space_group": "C2/m", "cell": {"a": 13.189, "b": 9.898, "c": 6.485, "beta": 94.24}, "sites": [["Li", "2a", 0, 0, 0], ["Al", "4i", 0.1866, 0, 0.6667], ["Br", "4i", 0.1851, 0, 0.3083], ["Br", "4i", 0.3536, 0, 0.8017], ["Br", "8j", 0.0989, 0.1863, 0.7849]]}}, "notes_on_the_results": {"notes": ["DFT reaches this structure both by itself and after a learned potential has taken the relaxation's first steps. No distortion of lower symmetry was looked for, except any that an order of spins or orbitals brings, so the crystal may be unstable against one.", "The hull is built from a list of measured and predicted phases of these elements, in the same method. Most of those were relaxed by a learned potential and then loosely by DFT, which in a few left the potential's cell as it was. Unlike the crystal, the competing phases and elements weren't searched for opposed orders of spins that no one atom holds, which could lower some of them.", "The crystal's relaxation moved far from the starting structure.", "Through its 6 Br, Li shares edges with 2 Al, and corners with 2 Al. Through its 4 Br, Al shares an edge with 1 Li, and a corner with 1 Li.", "The strongest bonds, judged by their lengths, form chains, and the shortest contact between those is Br–Br at 3.53 Å.", "The AlBr₃ in the mixture lies 26 meV per atom below a measured form, which is in space group P2_1/c (COD 1557154).", "Each spin is spread over several atoms or lies between them. The spin density's absolute value adds up to 0.96 μB per formula unit, and the moments within atomic spheres, without their signs, to 0.57. The state that counts as parallel spins has a net moment of 0.96 μB per formula unit.", "Its Fermi level lies about 0.3 eV below a gap of about 4.5 eV, with 2 holes between them for every 22 atoms."]}, "run_times": {"relaxation_and_ground_state": ["The learned potential PET-MAD, first guess at the structure, which DFT may not use (11 atoms): 9 s on 4 vCPUs (AMD EPYC).", "r²SCAN+rVV10 single point, 3 runs (11 atoms): from 12 s (90 k-points, light settings) to 19 s (30 k-points, spin-polarised) on 4 vCPUs (Intel Xeon), summing to 49 s.", "r²SCAN+rVV10 single point, 16 runs (spin-polarised, light settings): from 5 s (11 atoms, 96 k-points) to 35 s (22 atoms, 64 k-points) on 16 vCPUs (Intel Xeon), summing to 3.7 min.", "r²SCAN+rVV10 relaxation, 8 runs (spin-polarised): from 9 s (11 atoms, 48 k-points, 2 steps) to 61 s (11 atoms, 48 k-points, 15 steps) on 16 vCPUs (Intel Xeon), summing to 4.4 min.", "r²SCAN+rVV10 single point, 13 runs (spin-polarised, light settings): from 21 s (11 atoms, 50 k-points) to 75 s (22 atoms, 30 k-points) on 4 vCPUs (Intel Xeon), summing to 8.0 min.", "r²SCAN+rVV10 single point, 8 runs (22 atoms, spin-polarised): from 36 s (144 k-points) to 88 s (160 k-points) on 16 vCPUs (Intel Xeon), summing to 7.9 min.", "r²SCAN+rVV10 relaxation (22 atoms, 160 k-points, spin-polarised, 3 steps): 62 s on 16 vCPUs (Intel Xeon).", "r²SCAN+rVV10 single point with band energies (22 atoms, 160 k-points, bands at 140 k-points, spin-polarised): 2.2 min on 16 vCPUs (Intel Xeon).", "Together these used 5.7 vCPU-hours."]}}